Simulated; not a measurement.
{"formula": "Eu3OsO7", "space_group": "Cmcm", "property": "band gap", "method": {"name": "HSE06, without phonons or spin–orbit coupling", "program": "dft", "known_error": "In our one test on a magnet of a 4d or 5d metal HSE06's gap was about 2 eV wider than the measured one, and in 44 magnetic insulators of 3d metals it missed by 0.7 eV on average."}, "notes": ["The least direct gap is taken within one spin.", "HSE06 with spin–orbit coupling isn't set up here for magnets.", "Spin–orbit coupling, which is left out, splits a partly filled f shell, and may change this gap markedly.", "Coordinates of k are in the reciprocal axes of the conventional cell.", "The remaining notes are on the crystal's structure and ground state.", "r²SCAN can make the volume of a compound of divalent Eu 5% too small. It also binds trivalent Eu too weakly, by about 0.6 eV for each Eu atom beyond its usual error, in our test against measurement.", "The magnetic orders were compared without spin–orbit coupling, which is strong on Os, and can change which is lowest.", "r²SCAN can give a metal moments that are too large, or that the real one lacks, and can choose the wrong order."], "caution": "Some of these results are doubtful; see the notes after them.", "structure": {"cell": {"a": 10.776, "b": 7.33, "c": 7.495}, "sites": [["Eu", "4a", 0, 0, 0], ["Eu", "8g", 0.2288, 0.2971, 0.25], ["Os", "4b", 0, 0.5, 0], ["O", "4c", 0, 0.4285, 0.25], ["O", "8g", 0.1318, 0.0263, 0.25], ["O", "16h", 0.1252, 0.3122, 0.5359]], "relaxed_in": "r²SCAN", "starting_structure": "a calculated one from the Materials Project"}, "values": {"band_gap_eV": 1.62, "gap_type": "indirect, but nearly direct", "valence_top_at": "zone-boundary point k = (0.5, 0.5, 0)", "conduction_bottom_at": "zone-boundary point k = (1, 0, 0)", "least_direct_gap_eV": 1.65, "least_direct_gap_at": "zone-boundary point k = (0.5, 0.5, 0)", "band_gap_with_spin_orbit_eV": null}, "ground_state": {"method": "r²SCAN", "program": "dft", "energy_above_hull_meV_per_atom": 0, "band_gap_eV": 0.0, "band_gap_with_spin_orbit_eV": 0.0, "magnetic_order": "ferrimagnetic", "kind_of_order_is_decided_in_this_method": false}, "notes_on_the_results": {"notes": ["Both edges belong to the majority spin.", "HSE06 can hold up moments and open a false gap in a compound of a 4d or 5d metal that is really a metal, as many ruthenates and molybdates are.", "The structure was relaxed as a metal's, since r²SCAN leaves it no gap.", "The remaining notes are on the crystal's structure and ground state.", "Its Eu has a moment of about 6 μB, which marks it as trivalent, or nearly so. The real trivalent ion has no moment in its ground state, since its orbital moment, which is left out here, cancels its spin. r²SCAN also puts its one empty majority-spin 4f level at or just above the Fermi level, which closes any real gap or makes it far too narrow.", "The magnetic order is undecided, since the lowest states are too close to rank with confidence.", "In its magnetic order, a distortion shifts atoms by up to 0.02 Å, which is averaged out in the structure that is given.", "r²SCAN puts europium's filled 4f states too high, which often closes a gap, and then makes its magnetic order unreliable. In that functional the crystal's electrons nearly fill whole bands, so the real one may well be a semiconductor."]}, "run_times": {"this_property": ["HSE06 single point with band energies (22 atoms, 48 k-points, bands at 11 k-points, spin-polarised): 1.9 min on 16 vCPUs (AMD EPYC)."]}}